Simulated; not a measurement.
{"formula": "MoCr2Pt9", "space_group": "P4/mmm", "property": "magnetic ground state among collinear orders", "method": {"name": "r²SCAN", "program": "dft", "known_error": "On metals of V to Ni other than oxides and halides in our tests, it told rightly whether a magnet has a net moment or is an antiferromagnet in 82 of 96, made strong magnets' net moments 14% too large on average, and gave moments to 13 of 22 that have no magnetic order. Its competing phases and elements may have used any of our builds. Put on one zero, their energies agreed within 0.13 meV per atom in nine of ten, but about one magnetic run in fifty ended in another state."}, "notes": ["The moments are spins alone, and a site's is that within a sphere whose radius is about 0.4 of its atom's shortest bond.", "A label such as Pt2 counts that element's sites, in the structure's order.", "The values with spin–orbit coupling rest on a further run, with no atom moved and the spins started along c. All the others leave it out.", "The polarisation is averaged over about 0.1 eV.", "Moments that are too large can reverse the polarisation's sign, as they do in iron.", "r²SCAN puts the magnetic metals Cr, Fe and Co too low in energy beside many of their compounds, so one that has been made can seem unstable, most of all where that element is among its competing phases.", "In our tests r²SCAN made most magnetic metals' net moments too large, a few by over half. A weak moment can be several times too large, and even a large one may not be real."], "caution": "Some of these results are doubtful; see the notes after them.", "structure": {"cell": {"a": 3.913, "c": 11.76}, "sites": [["Mo", "1a", 0, 0, 0], ["Cr", "2g", 0, 0, 0.3385], ["Pt", "1c", 0.5, 0.5, 0], ["Pt", "2e", 0, 0.5, 0.5], ["Pt", "2h", 0.5, 0.5, 0.333], ["Pt", "4i", 0, 0.5, 0.1649]], "relaxed_in": "r²SCAN", "starting_structure": "a calculated one from the Alexandria database"}, "values": {"magnetic_order": "ferromagnetic", "kind_of_order_is_decided_in_this_method": true, "net_moment_μB_per_formula_unit": 7.45, "magnetisation_T": 0.48, "site_moments_μB": {"Mo": 0.78, "Cr": 3.24, "Pt2": -0.05, "Pt3": -0.05}, "spin_polarisation_at_fermi_level_percent": 57, "with_spin_orbit": {"sizes_of_spin_moments_μB": {"Mo": 0.76, "Cr": 3.23}, "net_spin_moment_μB_per_formula_unit": 7.46}, "without_it_on_the_same_k_points": {"sizes_of_spin_moments_μB": {"Mo": 0.79, "Cr": 3.23}, "net_spin_moment_μB_per_formula_unit": 7.4}, "list_of_orders": [{"order": "parallel spins", "energy_meV_per_magnetic_atom": 0}, {"order": "spins opposed in none of the Cr–Cr pairs at 3.80 Å, none at 3.91 Å and all at 7.96 Å", "energy_meV_per_magnetic_atom": 24}, {"order": "spins opposed in all of the Cr–Cr pairs at 3.80 Å, all at 3.91 Å and all at 7.96 Å", "energy_meV_per_magnetic_atom": 53}, {"order": "spins opposed in all of the Cr–Cr pairs at 3.80 Å, all at 3.91 Å and none at 7.96 Å", "energy_meV_per_magnetic_atom": 60}]}, "ground_state": {"method": "r²SCAN", "program": "dft", "energy_above_hull_meV_per_atom": 19}, "notes_on_the_results": {"notes": ["By their coarse meshes of k-points, the list's energies can be several meV off.", "This is the lowest state found from 14 collinear starts. The list's distances and energies, per Cr, are from rougher runs with fewer k-points, on the structure relaxed from parallel spins. With the two compared states relaxed and with the full k-points, the best other state lies 26 meV per Cr higher. The list leaves out further states, from +63 up."]}}